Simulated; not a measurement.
{"material": "Ta(110) on LaAlO₃(10−10) (rhombohedral perovskite structure)", "family": "metal films on oxides and halides", "design": {"metal": "Ta(110)", "substrate": "LaAlO3(10-10)"}, "interface": "Ta(110) on LaAlO₃(10−10) (rhombohedral perovskite structure)", "metal_structure": "bcc", "model": "A clean film on a clean face, at 0 K. It is strained to a common cell with at least six of its atoms to a layer, and never to a smaller one or a multiple of that, even where the two lattices match, so it usually meets the face at many different sites. The work of adhesion is the work to part them, or twice the metal's surface energy if that is less. The contact angle follows from it by the Young–Dupré equation.", "method": "r²SCAN+rVV10 with PAW at 450 eV, in the DFT code. The learned potential PET-MAD searched for the face's reconstruction and the film's placing, and DFT relaxed the lowest that it found, with the ceramic's lower half held and the film's outer layers rigid. There is no dipole correction. Each material's crystal and surface energy, and an insulator's band edges, were calculated once beforehand, and aren't among this design's timed runs.", "check_against_measurements": {"summary": "The work of adhesion was compared with published wetting, mostly read at second hand (Harding 1970, Ogino 1973, Li 1992, Gladkikh 2015, and others). Nearly all is of liquid drops, whose works were divided by 0.78, the median ratio of the liquids' measured tensions to the calculated surface energies. On 46 pairs, changes were 0.73 J/m² off, against 0.84 for predicting none, but changes of substrate alone were no better than predicting none, and Fe, Co and Ni on silica came out about 1 J/m² too low. So the least change is supported only for a change of metal. A single contact angle, fitted to all pairs, does better, at 0.60. Pairs that reacted in the laboratory were left out, though some are allowed here, such as Ti on MgO. The angle was not scored, and the height and the barrier are unchecked. Three pairs that were found later, on Y₂O₃ and BaTiO₃, were missed by 0.4 to 0.6 J/m², and leave those figures nearly as they are. Only 16 of the listed crystals were compared, so the rest are unchecked, as are films of Sb, Bi and compounds.", "properties": {"work of adhesion": {"bar": "missed, with an error in a change of 0.73 J/m² where at most 0.45 was allowed, and 73% of signs right where 80% were needed", "least_change_taken_as_resolved": "0.8 J/m²"}}, "failed": {"a work of adhesion's change between two substrates": "an error in a change of 0.68 J/m², against a bar of 0.45 and 0.60 for predicting no change"}}, "caution": "Some of these results are doubtful; see the notes after them.", "work_of_adhesion_J_per_m2": 1.92, "work_to_part_J_per_m2": 1.92, "work_to_part_before_sides_relax_J_per_m2": 4.52, "work_to_part_by_PET_MAD_J_per_m2": 1.52, "given_back_as_sides_relax_J_per_m2": {"film": 0.34, "ceramic": 2.26}, "contact_angle_degrees": 109, "metal_surface_energy_J_per_m2": 2.86, "ceramic_surface_energy_mean_of_both_faces_J_per_m2": 1.86, "first_layer_above_highest_ceramic_atom_angstrom": 1.26, "first_layer_to_nearest_ceramic_atom": {"Ta–O": {"least_angstrom": 2.09, "mean_angstrom": 2.46, "film_atoms": 9, "film_atoms_near_the_least": 7, "near_means_within_angstrom": 0.35}, "Ta–La": {"least_angstrom": 3.01, "mean_angstrom": 3.47, "film_atoms": 9, "film_atoms_near_the_least": 4, "near_means_within_angstrom": 0.35}, "Ta–Al": {"least_angstrom": 2.77, "mean_angstrom": 3.32, "film_atoms": 9, "film_atoms_near_the_least": 3, "near_means_within_angstrom": 0.35}}, "in_the_top_angstrom_of_a_cell_of_the_bare_face": "2 O and 2 La", "area_angstrom2": 70.0, "film_principal_strains": [0.0404, -0.0263], "angle_as_laid_between_film_shortest_in_plane_bond_and_face_shortest_repeat_degrees": 31.4, "k_mesh": [5, 2, 1], "electron_barrier_with_HSE06_edges_eV": 1.36, "ceramic_HSE06_gap_on_its_mesh_eV": 5.29, "barrier_range_over_the_middle_atoms_eV": 0.58, "barrier_definition": "The bulk's HSE06 conduction edge, lined up on the electrostatic potential at the slab's middle atoms, less the slab's r²SCAN+rVV10 Fermi level. The range is the span of those atoms' line-ups. That span is between single sites of a thin, relaxed slab, and isn't the mean's error. In 173 test designs the innermost atoms alone moved the mean by at most about 0.25 eV.", "bulk_HSE06_and_r2SCAN_edges_seconds_on_16_CPUs": 36, "crystals": ["LaAlO₃ is indexed in R-3c, with a = 5.353 Å, c = 13.077 Å, as DFT relaxed it. It started from the Crystallography Open Database's entry 1521190, which PET-MAD relaxed first."], "structure_relaxed_by_PET_MAD": {"cell_angstrom": [[-2.028, 4.954, 0.0], [-12.102, -4.954, 0.0], [0.0, 0.0, 29.076]], "elements": ["O", "O", "O", "La", "La", "Al", "Al", "O", "O", "O", "O", "O", "O", "La", "La", "Al", "Al", "O", "O", "O", "O", "O", "O", "La", "La", "Al", "Al", "O", "O", "O", "O", "O", "O", "La", "La", "Al", "Al", "O", "O", "O", "O", "O", "O", "La", "La", "Al", "Al", "O", "O", "O", "O", "O", "O", "La", "La", "Al", "Al", "O", "O", "O", "Ta", "Ta", "Ta", "Ta", "Ta", "Ta", "Ta", "Ta", "Ta", "Ta", "Ta", "Ta", "Ta", "Ta", "Ta", "Ta", "Ta", "Ta", "Ta", "Ta", "Ta", "Ta", "Ta", "Ta", "Ta", "Ta", "Ta", "Ta", "Ta", "Ta", "Ta", "Ta", "Ta", "Ta", "Ta", "Ta"], "positions_angstrom": [[-9.143, -3.412, 5.501], [-4.887, 3.45, 5.5], [-2.165, 1.704, 6.619], [-9.204, 1.975, 6.414], [-1.154, -0.43, 6.414], [-4.099, -1.662, 6.667], [-12.167, 0.79, 6.666], [-8.427, -0.256, 6.62], [-12.676, -0.862, 6.94], [-5.618, -0.837, 6.94], [-6.52, 1.701, 7.312], [-11.534, -3.302, 7.31], [-11.018, 1.032, 8.05], [-4.028, 1.285, 8.011], [-10.05, -1.262, 8.011], [-1.026, 2.49, 7.869], [-7.066, -0.016, 7.87], [-3.108, -1.03, 8.05], [-7.554, -1.738, 8.636], [-2.582, 3.373, 8.636], [-1.46, 0.888, 8.992], [-8.498, 0.82, 8.993], [-5.961, 0.223, 9.473], [-11.146, -4.558, 9.594], [-7.12, 2.866, 9.595], [-10.082, 1.654, 9.596], [-2.006, -0.817, 9.596], [-12.173, -1.861, 9.473], [-4.518, 2.408, 10.194], [-9.612, -2.408, 10.194], [-10.561, 0.062, 10.508], [-3.461, -0.026, 10.49], [-2.969, 4.399, 11.11], [-8.046, -0.413, 11.021], [-2.015, 2.075, 11.013], [-5.032, 0.786, 11.038], [-11.114, -1.613, 11.043], [-7.125, -2.776, 11.136], [-11.63, -3.28, 11.766], [-6.582, 1.618, 11.742], [-5.508, -0.85, 11.887], [-12.589, -0.75, 11.936], [-10.128, -1.319, 12.841], [-2.998, -1.253, 12.686], [-11.049, 1.262, 12.743], [-14.193, 0.01, 12.686], [-6.06, -2.507, 12.693], [-4.141, 1.28, 12.76], [-8.548, 0.754, 13.316], [-1.614, 0.872, 13.223], [-2.541, 3.316, 13.434], [-7.552, -1.666, 13.417], [-6.884, 2.818, 14.126], [-12.204, -2.062, 13.95], [-6.069, 0.349, 13.959], [-8.928, -0.799, 14.194], [-2.949, 1.706, 14.163], [-11.189, -4.339, 14.243], [-4.52, 2.505, 15.198], [-10.503, 0.826, 15.304], [-6.477, 2.762, 16.233], [-4.064, 0.947, 16.645], [-3.855, 4.12, 16.465], [-8.747, 1.003, 16.591], [-6.662, -0.672, 16.814], [-11.114, -0.715, 16.636], [-11.063, 2.474, 16.554], [-13.555, -2.502, 16.805], [-13.459, 0.666, 16.287], [-6.227, 4.2, 18.883], [-3.923, 2.562, 18.847], [-1.722, 0.829, 18.89], [-8.688, 2.574, 18.897], [-6.411, 0.979, 18.886], [-11.127, 0.88, 18.884], [-8.893, -0.743, 18.879], [-13.56, -0.785, 18.899], [-11.342, -2.464, 18.87], [-6.311, 2.542, 21.246], [-4.065, 0.891, 21.246], [-3.847, 4.194, 21.246], [-8.776, 0.891, 21.246], [-6.53, -0.76, 21.246], [-11.24, -0.76, 21.246], [-11.022, 2.542, 21.246], [-13.704, -2.412, 21.246], [-13.486, 0.891, 21.246], [-6.202, 4.194, 23.576], [-3.956, 2.542, 23.576], [-1.71, 0.891, 23.576], [-8.666, 2.542, 23.576], [-6.42, 0.891, 23.576], [-11.131, 0.891, 23.576], [-8.884, -0.761, 23.576], [-13.595, -0.761, 23.576], [-11.349, -2.412, 23.576]]}, "structure_relaxed_by_DFT": {"cell_angstrom": [[-2.028, 4.954, 0.0], [-12.102, -4.954, 0.0], [0.0, 0.0, 29.076]], "elements": ["O", "O", "O", "La", "La", "Al", "Al", "O", "O", "O", "O", "O", "O", "La", "La", "Al", "Al", "O", "O", "O", "O", "O", "O", "La", "La", "Al", "Al", "O", "O", "O", "O", "O", "O", "La", "La", "Al", "Al", "O", "O", "O", "O", "O", "O", "La", "La", "Al", "Al", "O", "O", "O", "O", "O", "O", "La", "La", "Al", "Al", "O", "O", "O", "Ta", "Ta", "Ta", "Ta", "Ta", "Ta", "Ta", "Ta", "Ta", "Ta", "Ta", "Ta", "Ta", "Ta", "Ta", "Ta", "Ta", "Ta", "Ta", "Ta", "Ta", "Ta", "Ta", "Ta", "Ta", "Ta", "Ta", "Ta", "Ta", "Ta", "Ta", "Ta", "Ta", "Ta", "Ta", "Ta"], "positions_angstrom": [[-9.143, -3.412, 5.501], [-4.887, 3.45, 5.5], [-2.165, 1.704, 6.619], [-9.204, 1.975, 6.414], [-1.154, -0.43, 6.414], [-4.099, -1.662, 6.667], [-12.167, 0.79, 6.666], [-8.427, -0.256, 6.62], [-12.676, -0.862, 6.94], [-5.618, -0.837, 6.94], [-6.52, 1.701, 7.312], [-11.534, -3.302, 7.31], [-11.018, 1.032, 8.05], [-4.028, 1.285, 8.011], [-10.05, -1.262, 8.011], [-1.026, 2.49, 7.869], [-7.066, -0.016, 7.87], [-3.108, -1.03, 8.05], [-7.554, -1.738, 8.636], [-2.582, 3.373, 8.636], [-1.46, 0.888, 8.992], [-8.498, 0.82, 8.993], [-5.961, 0.223, 9.473], [-11.146, -4.558, 9.594], [-7.12, 2.866, 9.595], [-10.082, 1.654, 9.596], [-2.006, -0.817, 9.596], [-12.173, -1.861, 9.473], [-4.518, 2.408, 10.194], [-9.612, -2.408, 10.194], [-10.57, 0.062, 10.504], [-3.464, -0.026, 10.487], [-2.968, 4.387, 11.099], [-8.065, -0.427, 11.039], [-2.036, 2.069, 11.025], [-5.039, 0.783, 11.049], [-11.125, -1.617, 11.056], [-7.124, -2.769, 11.116], [-11.637, -3.301, 11.733], [-6.605, 1.598, 11.724], [-5.505, -0.866, 11.886], [-12.604, -0.769, 11.923], [-10.158, -1.338, 12.811], [-3.01, -1.258, 12.72], [-11.079, 1.256, 12.747], [-14.192, 0.011, 12.668], [-6.068, -2.53, 12.678], [-4.166, 1.295, 12.74], [-8.591, 0.736, 13.295], [-1.62, 0.872, 13.198], [-2.568, 3.315, 13.423], [-7.58, -1.678, 13.379], [-6.908, 2.768, 14.133], [-12.257, -2.065, 13.967], [-6.078, 0.293, 13.977], [-8.972, -0.817, 14.173], [-2.979, 1.693, 14.148], [-11.171, -4.334, 14.211], [-4.512, 2.52, 15.182], [-10.511, 0.922, 15.289], [-6.431, 2.787, 16.225], [-4.038, 0.994, 16.612], [-3.822, 4.198, 16.461], [-8.727, 1.077, 16.56], [-6.583, -0.552, 16.82], [-11.062, -0.648, 16.604], [-10.995, 2.594, 16.574], [-13.494, -2.42, 16.79], [-13.407, 0.708, 16.288], [-6.154, 4.256, 18.858], [-3.892, 2.609, 18.856], [-1.673, 0.877, 18.854], [-8.612, 2.633, 18.877], [-6.366, 1.029, 18.902], [-11.084, 0.928, 18.891], [-8.85, -0.688, 18.876], [-13.526, -0.725, 18.884], [-11.282, -2.389, 18.854], [-6.264, 2.595, 21.178], [-4.018, 0.944, 21.178], [-3.8, 4.247, 21.178], [-8.728, 0.944, 21.178], [-6.482, -0.708, 21.178], [-11.192, -0.708, 21.178], [-10.974, 2.595, 21.178], [-13.656, -2.359, 21.178], [-13.438, 0.944, 21.178], [-6.155, 4.247, 23.508], [-3.909, 2.595, 23.508], [-1.663, 0.944, 23.508], [-8.619, 2.595, 23.508], [-6.373, 0.944, 23.508], [-11.083, 0.944, 23.508], [-8.837, -0.708, 23.508], [-13.547, -0.708, 23.508], [-11.301, -2.359, 23.508]]}, "notes_on_the_results": {"warnings": ["This interface has reacted: the film has pulled 1 O out of place, breaking each one's shortest bond to the ceramic. So these works are not those of an intact interface."]}, "run_times": ["search of a film's placings with PET-MAD (96 atoms): 108 s on 16 vCPUs (AMD EPYC).", "r²SCAN+rVV10 relaxation of a slab, 6 runs (36 to 96 atoms): 48 to 511 s each on 16 vCPUs (AMD EPYC, Intel Xeon).", "r²SCAN+rVV10 levels of a slab (96 atoms): 64 s on 16 vCPUs (Intel Xeon)."]}